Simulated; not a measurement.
{"formula": "BaBPO5", "space_group": "P3_221", "property": "point defect", "of": {"defect": "K on Ba's site"}, "method": {"name": "HSE06 supercell at one k-point, with the atoms held where r²SCAN left them after a search in PBEsol, and corrected for its size", "program": "VASP 6.6.1, with our DFT code for the band gap and the permittivities, and pydefect 0.10.1 for the correction", "known_error": "Only two deep acceptors' levels were checked, which were 0.06 and 0.13 eV deeper than measured; it binds localised holes less deeply than our study in r²SCAN, by up to 2 eV in the widest gaps."}, "notes": ["Charges from +1 to −1 were calculated, in a supercell of 72 atoms whose images lie 10.0 Å apart. There, at one mean-value k-point, away from Γ, VASP relaxed eight defect structures with PBEsol, and then, with r²SCAN, the best at each charge that the defect held. A relaxation stops, often at its first step in the second functional, once it is predicted to gain under 4 meV more in the first or 8 meV in the second, and that gain is counted. One that runs out of steps may have up to 50 meV left. The size correction (after Kumagai and Oba) uses a static permittivity of 7.8.", "Only the nearest neighbours are listed, so longer bonds may be left out.", "The remaining notes are on the crystal's structure and ground state.", "The gap in r²SCAN is typically 20 to 30% too narrow, by our tests."], "caution": "Some of these results are doubtful; see the notes after them.", "structure": {"cell": {"a": 7.136, "c": 6.996}, "sites": [["Ba", "3a", 0.3939, 0, "2/3"], ["B", "3a", 0.9069, 0, "2/3"], ["P", "3b", 0.3891, 0, "1/6"], ["O", "3b", 0.9596, 0, "1/6"], ["O", "6c", 0.1391, 0.3216, 0.9633], ["O", "6c", 0.1433, 0.5702, 0.7006]], "relaxed_in": "r²SCAN", "starting_structure": "a measured one from the Crystallography Open Database"}, "values": {"host_band_gap_eV": 7.53, "stable_charges": [0, -1], "further_charges_may_be_stable": true, "transition_levels": [{"charges": "0/-1", "above_valence_band_eV": null, "below_conduction_band_eV": null}]}, "ground_state": {"method": "r²SCAN", "program": "our DFT code", "energy_above_hull_meV_per_atom": 0, "magnetic_order": "none"}, "notes_on_the_results": {"notes": ["VASP then ran HSE06 on two of the defect's structures and on the perfect cell, with the atoms held. Those are the states that were stable in r²SCAN or might become so, and the hybrid hasn't tested any other charge. The valence-band top is the perfect cell's highest level, moved by r²SCAN's step from its k-point to the true top, and the gap of 7.5 eV is HSE06's by our DFT code.", "As the Fermi level rises through the gap, the defect's charge goes from 0 to −1. (0/−1) isn't settled: at a charge of 0, the study in r²SCAN, with self-interaction taken out, traps its hole, and the hybrid binds it less than that study does, and by under 0.6 eV if at all, on a structure from that study. It isn't known whether the defect can turn positive.", "Counting from the valence-band top, the study from r²SCAN's energies, in the same gap, has (0/−1) at 1.42 eV. That study's energy at a charge of 0 isn't plain r²SCAN's, whose self-interaction tends to spread a carrier. The trapped hole's energy is taken from its orbital, as calculated in the same structure without that carrier.", "At a charge of −1, it has 10 O at 2.69 to 3.00 Å, where Ba had 10 O at 2.68 to 2.92 Å.", "With self-interaction taken out, the study in r²SCAN traps a hole 1.42 eV from the valence-band top, at a charge of 0. Methods can differ by half an eV or more on such a carrier, even on one structure.", "These further numbers aren't settled. A state at a charge of 0 isn't counted, since a carrier is bound less than in r²SCAN with its self-interaction taken out. If it is counted, then by HSE06's own states, at 0 and −1, (0/−1) lies 0.44 eV above the valence-band top.", "No starting structure put a second hole into the first one's distortion, so a state with two may lie lower than any here, which would deepen its level or add one.", "HSE06 often makes so wide a gap too narrow, by a few tenths of an eV or, in the widest, by over 2 eV, so levels may lie further from one edge or both than is given, and one just inside the true gap may be missed."]}, "run_times": {"this_property": ["Our DFT code, r²SCAN single point (24 atoms, 48 k-points): 18 s on 4 vCPUs (Intel Xeon Platinum 8375C).", "Our DFT code, HSE06 single point (24 atoms, 18 k-points): 37 s on 16 vCPUs (AMD EPYC).", "Our DFT code, r²SCAN single point with band energies (24 atoms, 80 k-points, bands at 4 k-points): 21 s on 4 vCPUs (Intel Xeon 6975P-C).", "Our DFT code, r²SCAN DFPT Γ-point phonons, permittivity and Born charges with their ground state (24 atoms, 48 k-points, further k-points of its own for the field's response): 55 s on 16 vCPUs (AMD EPYC).", "pydefect, finite-size charge corrections, 17 runs: 2 to 5 s each on 4 vCPUs, summing to 42 s.", "Its runs, timed or not, include those on the perfect crystal, and the semilocal search for the defect's structures."]}}